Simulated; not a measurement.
{"formula": "CaMgPtGa", "space_group": "Amm2", "property": "Bader charges", "method": {"name": "r²SCAN, with Bader's analysis of the density", "program": "our DFT code", "known_error": "In our tests on over 100 crystals, our DFT code's and VASP's mean charges of an element differed by 0.01 e in the median, and by about 0.3 e at most, in perchlorates, where our DFT code's match a calculation with all the electrons."}, "notes": ["Sites are numbered by element in the order of the structure's list, and are given only where an element's atoms differ by 0.05 e or more.", "A Bader charge is not an oxidation state: in a salt it's usually smaller, and in an alloy it also counts how the atoms share the space.", "Our own script averages the atoms' charges, and gives any maximum of the density on a bond between two like atoms of a non-metal or metalloid to those atoms.", "Electrons between the atoms, as in an electride, count as an atom's unless the density has a maximum there.", "The values leave out spin–orbit coupling."], "values": {"mean_charges_e": {"Ca": 1.36, "Mg": 1.39, "Pt": -2.39, "Ga": -0.36}, "charges_of_unlike_sites_e": {"Pt1": -2.74, "Pt2": -2.05}, "mean_basin_volumes_Å3": {"Ca": 14.5, "Mg": 8.5, "Pt": 35.2, "Ga": 24.7}}, "structure": {"cell": {"a": 7.751, "b": 4.164, "c": 10.271}, "sites": [["Ca", "2a", 0, 0, 0], ["Ca", "2b", 0.5, 0, 0.1235], ["Mg", "4c", 0.1978, 0, 0.7183], ["Pt", "2a", 0, 0, 0.2882], ["Pt", "2b", 0.5, 0, 0.8477], ["Ga", "4c", 0.3039, 0, 0.4046]], "relaxed_in": "r²SCAN", "starting_structure": "a calculated one from the Open Quantum Materials Database"}, "ground_state": {"method": "r²SCAN", "program": "our DFT code", "energy_above_hull_meV_per_atom": 24, "magnetic_order": "none"}, "run_times": {"this_property": ["Our DFT code, r²SCAN single point with Bader charges (8 atoms, 540 k-points): 59 s on 4 vCPUs (Intel Xeon)."]}}